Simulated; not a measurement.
{"formula": "Ti5Mn4Fe", "space_group": "P4/mmm", "property": "surface energy and work function", "of": {"face": "(1 0 1)", "termination": "TiMn, with TiMn at 0.60 Å and TiFe at 1.18 Å beneath it as cut"}, "method": {"name": "r²SCAN on a slab", "program": "dft"}, "notes": ["The cut breaks 34.5 Ti–Mn (2.60 to 2.64 Å), 12.9 Ti–Ti (2.93 to 3.01 Å), 10.8 Mn–Mn (3.01 to 3.04 Å), 8.6 Ti–Fe (2.58 Å) and 2.2 Fe–Fe (3.01 Å) bonds per nm², for the two new faces together.", "The slab is bare and stoichiometric. A learned potential (PET-OMat) chose its cut and starting positions, from which r²SCAN relaxed it.", "The remaining notes are on the crystal's structure and ground state.", "r²SCAN puts the magnetic metals Cr, Fe and Co too low in energy beside many of their compounds, so one that has been made can seem unstable, most of all where that element is among its competing phases.", "r²SCAN can give a metal moments that are too large, or that the real one lacks, and can choose the wrong order."], "caution": "Some of these results are doubtful; see the notes after them.", "structure": {"cell": {"a": 3.012, "c": 15.106}, "sites": [["Ti", "1a", 0, 0, 0], ["Ti", "2g", 0, 0, 0.1995], ["Ti", "2g", 0, 0, 0.4031], ["Mn", "2h", 0.5, 0.5, 0.1005], ["Mn", "2h", 0.5, 0.5, 0.3003], ["Fe", "1d", 0.5, 0.5, 0.5]], "relaxed_in": "r²SCAN", "starting_structure": "a calculated one from the Alexandria database", "slab": {"atoms": 40, "thickness_A": 11.8, "surface_cell": {"a": 3.01, "b": 15.4, "gamma": 90.0}}}, "values": {"surface_energy_J_per_m2": null, "work_function_eV": null}, "ground_state": {"method": "r²SCAN", "program": "dft", "energy_above_hull_meV_per_atom": 4, "magnetic_order": "ferrimagnetic"}, "notes_on_the_results": {"notes": ["The slab, or the cell that it's set against, may not have kept the crystal's state of spins and orbitals. So its figures are unreliable, and none is given as a value."], "on_the_method": {"known_error": "None applies, since it gives no value."}}, "run_times": {"this_property": ["The learned potential PET-OMat, first guess at the structure, which DFT may not use (10 atoms): 10 s on 4 vCPUs (AMD EPYC).", "The learned potential PET-OMat, screening and relaxations of candidate slabs, 3 runs (at most 96 atoms): from 34 s (1 face) to 2.4 min (15 faces) on 16 vCPUs (AMD EPYC), summing to 3.9 min.", "r²SCAN relaxation in a fixed cell, 4 runs (spin-polarised, cell with vacuum): from 39 s (10 atoms, 144 k-points, 6 steps) to 4.0 min (40 atoms, 36 k-points, 7 steps) on 16 vCPUs, summing to 7.7 min.", "r²SCAN single point, 7 runs (spin-polarised): from 31 s (10 atoms, 324 k-points, cell with vacuum) to 7.0 min (40 atoms, 72 k-points, cell with vacuum) on 16 vCPUs (Intel Xeon), summing to 15 min.", "Together these used 7.0 vCPU-hours.", "These runs were for 4 cuts of its faces together."]}}